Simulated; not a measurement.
{"formula": "K3OBr", "space_group": "Pm-3m", "property": "effective masses", "method": {"name": "r²SCAN+rVV10 without spin–orbit coupling or phonons, as the bare bands' conductivity masses, averaged over each edge's carriers at 300 K", "program": "The DFT code and BoltzTraP2 26.3.1", "known_error": "In our tests against HSE06 with spin–orbit coupling, r²SCAN's mean masses were 8% off for the electrons of 12 semiconductors and 13% off for the holes of nine, which were mostly too light."}, "notes": ["The distance to the next band is the least at one k-point, among the states within 0.1 eV of the edge.", "The remaining notes are on the crystal's structure and ground state.", "The gap in r²SCAN+rVV10 is typically 20 to 30% too narrow, by our tests."], "values": {"electron_mass_mₑ": 0.4, "electron_density_of_states_mass_mₑ": 0.39, "effective_density_of_conduction_states_at_300_K_per_cm3": 6.1e+18, "conduction_bottom_at": "Γ", "distance_to_the_next_conduction_band_eV": 1.53, "hole_mass_mₑ": 1.8, "hole_density_of_states_mass_mₑ": 5.5, "effective_density_of_valence_states_at_300_K_per_cm3": 3.2e+20, "valence_top_at": "Γ", "distance_to_the_next_valence_band_eV": 0.0}, "structure": {"cell": {"a": 5.149}, "sites": [["K", "3c", 0, 0.5, 0.5], ["O", "1b", 0.5, 0.5, 0.5], ["Br", "1a", 0, 0, 0]], "relaxed_in": "r²SCAN+rVV10", "starting_structure": "a calculated one from the Materials Project"}, "ground_state": {"method": "r²SCAN+rVV10", "program": "dft", "energy_above_hull_meV_per_atom": 3, "magnetic_order": "none"}, "notes_on_the_results": {"notes": ["Three bands meet at the valence top."]}, "run_times": {"this_property": ["r²SCAN+rVV10 single point with band energies, 4 runs (5 atoms, 5×5×5 k-mesh): from 5 s (bands at 1 k-point) to 9 s (bands at 94 k-points) on 4 vCPUs (AMD EPYC), summing to 29 s.", "r²SCAN+rVV10 single point with band energies, 3 runs (5 atoms, 5×5×5 k-mesh): from 4 s (bands at 244 k-points) to 6 s (bands at 320 k-points) on 16 vCPUs (AMD EPYC), summing to 15 s.", "BoltzTraP2, band interpolation and Boltzmann transport (5 atoms, 4 bands, 458 irreducible k-points): 17 s on 4 vCPUs (AMD EPYC).", "Together these used 7.1 vCPU-minutes."]}}